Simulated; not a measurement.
{"formula": "Ca2AgGe2", "space_group": "C2/m", "property": "relaxed structure and formation energy", "method": {"name": "r²SCAN", "program": "dft", "known_error": "On alloys and other crystals with few anions or none in our tests, it missed measured formation enthalpies by 0.05 eV per atom and volumes by 1.5% on average. Its competing phases and elements may have used one too. Put on one zero, their energies agreed within 0.13 meV per atom in nine of ten, but about one magnetic run in fifty ended in another state."}, "notes": ["A learned potential took the relaxation's first steps, and DFT finished it. No distortion of lower symmetry was looked for, except any that an order of spins or orbitals brings, so the crystal may be unstable against one.", "The hull is built from a list of measured and predicted phases of these elements, in the same method. Most of those were relaxed by a learned potential and then loosely by DFT, which in a few left the potential's cell as it was.", "In our tests the cohesive energies of 22 transition metals missed by 0.4 eV per atom on average, and a compound carries its elements' errors in proportion.", "The states at the Fermi level are averaged over about 0.1 eV.", "A label such as Ca1 counts that element's sites, in the structure's order.", "The formation energy is relative to fcc Ca, fcc Ag and diamond Ge.", "Our list of phases has no other structure of this formula, so none was compared."], "values": {"formation_energy_eV_per_atom": -0.612, "energy_above_hull_meV_per_atom": 9, "cohesive_energy_eV_per_atom": 3.57, "band_gap_eV": 0.0, "states_at_fermi_level_per_eV_per_atom": 0.32, "unenhanced_sommerfeld_coefficient_mJ_per_K2_per_mol_of_atoms": 0.76, "density_g_per_cm3": 4.83, "volume_Å3_per_atom": 22.9, "magnetic_order": "none", "dimensions_of_bonding": 3, "is_polar": false, "nearest_neighbours_Å": {"Ge–Ge": 2.48, "Ag–Ge": 2.63, "Ca–Ge": 3.1}, "neighbours": {"Ca1": "7 Ge (4 at 3.14, 2 at 3.25 and 1 at 3.45 Å), 4 Ag (2 at 3.14, 1 at 3.23 and 1 at 3.24 Å) and 4 Ca (1 at 3.66, 1 at 3.82 and 2 at 3.93 Å)", "Ca2": "6 Ge at 3.10 to 3.18 Å, 2 Ag at 3.30 Å and 6 Ca at 3.58 to 3.93 Å", "Ag": "4 Ge (2 at 2.63, 1 at 2.69 and 1 at 2.94 Å) and 6 Ca at 3.14 to 3.30 Å", "Ge1": "1 Ge at 2.48 Å, 3 Ag (2 at 2.63 and 1 at 2.94 Å) and 6 Ca (3 at 3.14, 2 at 3.25 and 1 at 3.45 Å)", "Ge2": "1 Ge at 2.56 Å, 1 Ag at 2.69 Å (Ge–Ge–Ag 110°) and 7 Ca at 3.10 to 3.18 Å"}, "shortest_distances_of_other_pairs_Å": {"Ag–Ag": 3.78}, "lowest_mixture_of_other_formulas": [{"formula": "CaAgGe", "space_group": "Pnma", "share_of_atoms": 0.6, "formation_energy_eV_per_atom": -0.531, "structure_is_from": "the Materials Project"}, {"formula": "CaGe", "space_group": "Cmcm", "share_of_atoms": 0.4, "formation_energy_eV_per_atom": -0.757, "structure_is_from": "the Materials Project"}], "energy_above_that_mixture_meV_per_atom": 9}, "structure": {"cell": {"a": 10.843, "b": 4.482, "c": 10.698, "beta": 118.26}, "sites": [["Ca", "4i", 0.016, 0, 0.3299], ["Ca", "4i", 0.1864, 0, 0.1055], ["Ag", "4i", 0.2727, 0, 0.6515], ["Ge", "4i", 0.3699, 0, 0.437], ["Ge", "4i", 0.4803, 0, 0.1091]], "relaxed_in": "r²SCAN", "before_relaxation": {"source": "a calculated one from the Alexandria database", "space_group": "C2/m", "cell": {"a": 10.925, "b": 4.513, "c": 10.729, "beta": 118.02}, "sites": [["Ca", "4i", 0.0139, 0, 0.3288], ["Ca", "4i", 0.1858, 0, 0.1049], ["Ag", "4i", 0.2739, 0, 0.6512], ["Ge", "4i", 0.3694, 0, 0.4367], ["Ge", "4i", 0.4789, 0, 0.1098]]}}, "notes_on_the_results": {"notes": ["The relaxed crystal is itself among the listed phases, one from Alexandria.", "No moments survive from a start with parallel spins."]}, "run_times": {"relaxation_and_ground_state": ["The learned potential PET-MAD, first guess at the structure, which DFT may not use (10 atoms): 19 s on 4 vCPUs (AMD EPYC).", "r²SCAN single point, 2 runs (10 atoms): 18 s (50 k-points, spin-polarised) and 21 s (192 k-points, light settings) on 4 vCPUs (AMD EPYC).", "r²SCAN single point, 2 runs (10 atoms): 10 s (192 k-points, spin-polarised, light settings) and 20 s (450 k-points) on 16 vCPUs (AMD EPYC).", "r²SCAN relaxation (10 atoms, 196 k-points, 5 steps): 13 s on 16 vCPUs (AMD EPYC).", "r²SCAN single point with band energies (10 atoms, 240 k-points, bands at 278 k-points): 23 s on 16 vCPUs (AMD EPYC).", "Together these used 21 vCPU-minutes."]}}